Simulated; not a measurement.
{"material": "amorphous SiO₂/largely crystalline HfO₂ with an oxide layer of 50% La and 50% Nb, at 10.9×10¹⁴ cations/cm²", "family": "thinner and thicker dipole layers between amorphous silica and largely crystalline hafnia", "design": {"dopant": "La", "codopant": "Nb", "share": 50, "cations": 12}, "added_cations_1e14_per_cm2": {"La": 5.44, "Nb": 5.44}, "method": "Learned potentials made this structure. NEP89 quenched the two films, and PET-MAD relaxed them, and then, with every mass set to 25 u, melted the middle of the stack at 5000 K, held it at 3200 K for 4.5 ps, cooled it to 1400 K in 9 ps and then to 100 K, and relaxed it. r²SCAN at 500 eV (PAW, Γ point, dipole correction) then relaxed it for up to 12 steps, towards 0.12 eV/Å. Atoms tagged 0 stayed where the potentials put them, and those tagged 2 moved as one body. The undoped stacks' and crystalline oxides' values were calculated beforehand in the DFT code, with the same PAW files. A threshold shift is the vacuum step of a blank, which is the same stack with a layer of HfO₂, less this stack's. The blank's layer has as many cations as this one. What HSE06 adds to the blank is taken from a blank with eight. No cell was tested for whether bonds still join the silica to the hafnia.", "check_against_measurements": "At this dose the method failed its check. With La, Al and Y, mean shifts from the blank were 0.37 V off, where predicting no shift gives 0.29, though the three came out in the measured order. From the stack with no layer, which wasn't the check's zero, they were 0.20 V off. The measured values were interpolated or scaled from other doses, and the other elements and quantities are unchecked at this one. Measured with La alone, in other stacks: −55 mV for each 10¹⁴/cm² (Suarez-Segovia et al., IEEE Electron Device Letters), and −0.35 V from a cap of unknown dose (Sato et al., VLSI Symposium 2008). No measured shift was compared for Nb.", "limits": "There is no silicon channel, gate metal or fixed charge, and the layer was put at the interface by hand. The potentials have no explicit long-range electrostatics. PET-MAD's energies favour large dipoles more than r²SCAN's do, so it probably exaggerates differences between layers. The slab's free faces can set its gap. The melt's height is fixed by an assumed volume for each oxide, which the added thickness mostly repeats.", "note": "This is one small glass. Its step scatters from glass to glass by 0.6 to 1.2 V, depending on the layer, so only the mean of many is a prediction. A state's shares are as the DFT code divides it among the atoms, and another division would give other shares.", "zero_of_the_shifts": "The blank only adds HfO₂ to HfO₂, which should shift nothing, yet its vacuum step lies 0.41 ± 0.05 V from that of the stack with no layer, for an unknown cause. So the zero of these shifts is unsure by about that much, and those from the blank were mostly more negative than the measured ones.", "threshold_shift_of_all_cells_V": {"mean": -0.447, "standard_error": 0.075, "cells": 128, "mean_from_the_stack_with_no_layer": -0.037}, "r2SCAN": {"vacuum_step_hafnia_less_silica_eV": -0.265, "slab_gap_eV": 3.072, "highest_filled_state_shares": {"Si": 0.0, "O": 0.95, "Hf": 0.05, "Nb": 0.0, "La": 0.0}, "lowest_empty_state_shares": {"Si": 0.0, "O": 0.32, "Hf": 0.03, "Nb": 0.61, "La": 0.04}, "threshold_shift_V": -1.319, "largest_force_left_eV_per_angstrom": 0.077, "dopants": {"La": {"effective_coordination_number": 5.41, "oxygen_bond_angstrom": 2.42, "share_of_its_oxygens_on_Si": 0.29, "share_of_its_oxygens_on_Hf": 0.36}, "Nb": {"effective_coordination_number": 4.15, "oxygen_bond_angstrom": 1.892, "share_of_its_oxygens_on_Si": 0.27, "share_of_its_oxygens_on_Hf": 0.23}}, "Si_O_Si_bridges": 42, "oxygens_on_one_Si": 12, "O_O_bonds": 0}, "structure_from_the_learned_potentials": {"cell_angstrom": [10.5, 10.5, 31.0], "elements": "Si Si O O O O O Si O O Si O O O Si O O O Si O O Si Si O O O O Si O O O O Si O Si O Si O Si O O O O O Si O Si Si Si O O Si Si O O O O O O Si O O O O O Si O Si Si O Si O O O O Hf O Hf Hf Hf O O O O O O Hf Hf Hf O O O Hf Hf Hf O O O O O Hf O O O O Hf Hf O O Hf O Hf O O O Hf Hf O O O Hf Hf O O Hf O Hf Hf O Hf O Hf O O O O O O O O O O O O O Nb Nb La Nb La O O O O O O O Nb La O O La O La O O Nb O O O O O O O O O La O Nb O", "tags": "000111010100000011001001000110110001111011011111100000000101101100010110222122122112112112122112112122221111222212121212121111222122111111112222111111111111111111111111111111111111", "positions_angstrom": [[7.484, 8.54, 6.086], [7.099, 0.85, 6.074], [1.597, 6.34, 5.743], [0.948, 3.381, 13.249], [5.775, 4.039, 12.041], [7.936, 8.281, 10.31], [4.735, 9.194, 8.752], [1.55, 7.897, 11.079], [6.748, 2.186, 5.208], [8.533, 0.053, 11.47], [2.865, 2.581, 6.21], [6.34, 3.605, 7.318], [8.898, 7.745, 6.132], [1.711, 3.65, 5.774], [1.023, 4.974, 6.385], [5.766, 0.5, 6.974], [1.267, 6.43, 10.32], [7.66, 2.159, 12.746], [5.43, 6.338, 5.849], [4.28, 2.982, 5.57], [4.958, 1.772, 12.791], [6.027, 9.98, 8.224], [9.657, 0.68, 7.904], [9.71, 2.504, 11.179], [5.428, 6.012, 7.464], [2.886, 7.628, 7.7], [1.308, 4.886, 7.987], [5.276, 4.822, 10.723], [10.04, 4.599, 9.713], [9.919, 5.189, 6.193], [6.815, 0.116, 9.492], [1.688, 1.312, 14.898], [6.574, 5.019, 8.101], [10.076, 2.051, 8.699], [5.82, 3.424, 5.777], [1.628, 2.978, 10.057], [3.862, 0.928, 11.885], [10.195, 1.073, 13.226], [4.982, 7.744, 18.708], [6.456, 7.503, 5.419], [3.817, 1.472, 10.302], [4.297, 7.014, 13.992], [7.07, 8.876, 7.634], [4.745, 6.263, 11.262], [6.199, 2.826, 13.07], [6.494, 4.888, 9.688], [8.983, 1.438, 12.147], [1.195, 1.754, 13.449], [8.148, 9.821, 10.045], [3.097, 2.569, 7.81], [2.08, 8.963, 5.614], [1.762, 10.338, 6.444], [2.645, 7.499, 6.095], [8.332, 1.097, 7.094], [2.472, 10.2, 7.888], [7.482, 9.965, 5.274], [10.321, 6.966, 8.144], [2.405, 8.791, 10.027], [4.007, 6.961, 5.406], [0.488, 5.777, 9.072], [4.172, 9.849, 12.109], [2.395, 1.121, 5.69], [9.391, 10.068, 9.021], [3.986, 4.049, 10.033], [0.201, 0.15, 6.774], [9.241, 6.435, 7.022], [7.943, 5.784, 7.714], [10.498, 3.035, 9.88], [3.154, 8.936, 8.622], [0.241, 8.501, 11.733], [3.136, 2.725, 9.462], [5.884, 4.93, 5.121], [5.527, 4.17, 23.862], [5.529, 7.671, 23.856], [8.054, 0.677, 24.056], [8.511, 5.583, 19.925], [8.052, 7.675, 24.053], [4.27, 0.67, 25.439], [5.448, 0.862, 21.685], [9.52, 4.173, 25.451], [2.8, 7.667, 24.046], [4.461, 2.744, 20.992], [1.13, 0.72, 20.321], [0.28, 0.683, 23.858], [10.486, 10.264, 16.676], [1.537, 5.945, 22.209], [4.272, 4.168, 25.445], [5.733, 4.18, 21.717], [2.693, 6.13, 20.464], [5.56, 2.422, 25.819], [0.906, 7.396, 16.736], [0.276, 4.17, 23.868], [9.52, 7.674, 25.44], [0.367, 0.75, 18.387], [0.394, 4.279, 21.717], [3.121, 2.416, 25.874], [3.616, 0.406, 20.972], [1.4, 9.147, 22.188], [0.312, 9.425, 25.802], [3.644, 8.029, 21.012], [1.689, 9.421, 24.335], [0.278, 7.669, 23.858], [2.804, 0.673, 24.049], [3.122, 9.418, 25.86], [8.114, 4.798, 17.848], [2.256, 9.479, 20.463], [2.528, 2.212, 20.421], [6.717, 2.411, 22.22], [8.371, 5.928, 25.873], [9.524, 0.674, 25.443], [5.531, 0.68, 23.86], [1.684, 2.42, 24.348], [3.826, 6.577, 18.751], [5.56, 9.421, 25.807], [4.316, 5.647, 21.52], [6.936, 5.923, 24.345], [10.34, 7.786, 21.82], [8.052, 4.174, 24.065], [7.231, 6.185, 15.491], [3.122, 5.923, 25.871], [5.398, 7.497, 21.811], [6.939, 9.425, 24.343], [1.532, 2.65, 22.162], [9.526, 3.833, 20.262], [7.892, 9.42, 20.388], [9.9, 2.46, 17.898], [4.269, 7.668, 25.435], [1.684, 5.918, 24.347], [8.373, 9.424, 25.871], [10.228, 4.32, 17.416], [0.311, 5.925, 25.819], [6.936, 2.424, 24.35], [8.968, 7.699, 19.905], [1.129, 7.511, 20.139], [6.326, 9.382, 22.067], [6.858, 4.415, 20.111], [6.748, 6.012, 22.213], [8.74, 8.064, 17.364], [9.04, 9.272, 21.926], [6.17, 7.771, 19.86], [8.372, 2.423, 25.879], [5.56, 5.922, 25.811], [0.312, 2.42, 25.822], [2.801, 4.169, 24.062], [9.5, 5.899, 21.717], [4.676, 7.938, 12.479], [4.68, 9.569, 16.582], [8.67, 7.572, 12.276], [10.497, 7.842, 18.248], [3.141, 2.7, 16.307], [2.176, 1.937, 18.381], [6.426, 8.174, 12.736], [6.897, 2.585, 17.067], [9.37, 4.249, 15.564], [2.335, 1.302, 12.384], [4.242, 9.212, 18.521], [2.585, 7.489, 12.238], [6.763, 4.24, 16.334], [2.846, 5.152, 12.727], [1.598, 4.507, 16.822], [9.061, 0.136, 19.272], [7.81, 2.33, 19.147], [8.908, 8.35, 14.611], [3.224, 6.236, 16.183], [3.206, 8.873, 15.742], [6.566, 0.526, 20.097], [10.204, 4.716, 13.962], [4.534, 0.849, 16.591], [0.896, 6.076, 14.056], [6.306, 9.362, 15.54], [1.894, 4.278, 20.183], [5.66, 7.663, 17.228], [6.319, 3.466, 14.539], [5.059, 4.62, 16.829], [10.27, 5.924, 18.674], [1.222, 9.322, 18.646], [0.763, 9.311, 15.01], [8.997, 5.242, 12.76], [7.592, 7.936, 15.874], [3.322, 4.448, 14.668]]}, "structure_after_r2SCAN": {"cell_angstrom": [10.5, 10.5, 31.0], "elements": "Si Si O O O O O Si O O Si O O O Si O O O Si O O Si Si O O O O Si O O O O Si O Si O Si O Si O O O O O Si O Si Si Si O O Si Si O O O O O O Si O O O O O Si O Si Si O Si O O O O Hf O Hf Hf Hf O O O O O O Hf Hf Hf O O O Hf Hf Hf O O O O O Hf O O O O Hf Hf O O Hf O Hf O O O Hf Hf O O O Hf Hf O O Hf O Hf Hf O Hf O Hf O O O O O O O O O O O O O Nb Nb La Nb La O O O O O O O Nb La O O La O La O O Nb O O O O O O O O O La O Nb O", "tags": "000111010100000011001001000110110001111011011111100000000101101100010110222122122112112112122112112122221111222212121212121111222122111111112222111111111111111111111111111111111111", "positions_angstrom": [[7.484, 8.54, 6.086], [7.099, 0.85, 6.074], [1.597, 6.34, 5.743], [0.89, 3.259, 13.218], [5.842, 3.872, 11.968], [7.954, 8.219, 10.243], [4.735, 9.194, 8.752], [1.56, 7.867, 11.095], [6.748, 2.186, 5.208], [8.531, -0.036, 11.454], [2.865, 2.581, 6.21], [6.34, 3.605, 7.318], [8.898, 7.745, 6.132], [1.711, 3.65, 5.774], [1.023, 4.974, 6.385], [5.766, 0.5, 6.974], [1.216, 6.416, 10.329], [7.66, 2.027, 12.788], [5.43, 6.338, 5.849], [4.28, 2.982, 5.57], [4.957, 1.629, 12.72], [6.027, 9.98, 8.224], [9.657, 0.68, 7.904], [9.674, 2.429, 11.17], [5.428, 6.012, 7.464], [2.886, 7.628, 7.7], [1.308, 4.886, 7.987], [5.284, 4.707, 10.725], [10.036, 4.568, 9.719], [9.919, 5.189, 6.193], [6.827, 0.091, 9.489], [1.6, 1.211, 14.914], [6.574, 5.019, 8.101], [10.076, 2.051, 8.699], [5.82, 3.424, 5.777], [1.62, 2.947, 10.077], [3.839, 0.788, 11.862], [10.188, 0.943, 13.189], [4.632, 7.555, 18.588], [6.456, 7.503, 5.419], [3.75, 1.352, 10.277], [4.265, 6.868, 13.998], [7.07, 8.876, 7.634], [4.739, 6.123, 11.287], [6.179, 2.68, 13.036], [6.49, 4.86, 9.678], [8.974, 1.342, 12.143], [1.173, 1.646, 13.447], [8.157, 9.767, 10.024], [3.097, 2.569, 7.81], [2.08, 8.963, 5.614], [1.762, 10.338, 6.444], [2.645, 7.499, 6.095], [8.332, 1.097, 7.094], [2.472, 10.2, 7.888], [7.482, 9.965, 5.274], [10.321, 6.966, 8.144], [2.377, 8.768, 10.014], [4.007, 6.961, 5.406], [0.471, 5.757, 9.072], [4.18, 9.718, 12.074], [2.395, 1.121, 5.69], [9.394, 10.05, 9.0], [3.998, 3.939, 10.028], [0.201, 0.15, 6.774], [9.241, 6.435, 7.022], [7.943, 5.784, 7.714], [10.487, 3.001, 9.907], [3.154, 8.936, 8.622], [0.273, 8.468, 11.805], [3.119, 2.646, 9.47], [5.884, 4.93, 5.121], [5.05, 4.012, 23.783], [5.052, 7.513, 23.777], [7.577, 0.519, 23.978], [8.129, 5.44, 19.806], [7.574, 7.517, 23.974], [3.793, 0.512, 25.361], [5.058, 0.7, 21.591], [9.043, 4.015, 25.372], [2.323, 7.509, 23.968], [4.077, 2.585, 20.865], [0.728, 0.572, 20.238], [-0.197, 0.525, 23.779], [10.19, 10.053, 16.576], [1.101, 5.797, 22.122], [3.795, 4.01, 25.366], [5.33, 4.025, 21.619], [2.281, 5.982, 20.395], [5.083, 2.264, 25.74], [0.62, 7.241, 16.672], [-0.201, 4.013, 23.79], [9.043, 7.516, 25.361], [0.035, 0.569, 18.28], [-0.018, 4.12, 21.635], [2.644, 2.258, 25.795], [3.215, 0.251, 20.914], [0.946, 8.989, 22.122], [-0.165, 9.267, 25.724], [3.223, 7.875, 20.952], [1.212, 9.263, 24.256], [-0.199, 7.511, 23.779], [2.327, 0.516, 23.97], [2.644, 9.26, 25.782], [7.829, 4.609, 17.779], [1.84, 9.331, 20.435], [2.132, 2.053, 20.362], [6.29, 2.26, 22.145], [7.894, 5.77, 25.794], [9.047, 0.516, 25.364], [5.054, 0.523, 23.781], [1.208, 2.263, 24.269], [3.426, 6.435, 18.68], [5.083, 9.264, 25.728], [3.901, 5.483, 21.421], [6.459, 5.765, 24.266], [9.907, 7.613, 21.733], [7.575, 4.016, 23.986], [7.025, 5.984, 15.413], [2.645, 5.765, 25.792], [4.984, 7.345, 21.727], [6.462, 9.267, 24.264], [1.103, 2.491, 22.084], [9.168, 3.686, 20.134], [7.511, 9.256, 20.274], [9.586, 2.276, 17.813], [3.792, 7.51, 25.356], [1.207, 5.76, 24.268], [7.896, 9.266, 25.792], [10.007, 4.144, 17.414], [-0.166, 5.767, 25.74], [6.459, 2.266, 24.271], [8.572, 7.54, 19.792], [0.716, 7.373, 20.067], [5.907, 9.222, 21.982], [6.488, 4.26, 20.028], [6.306, 5.852, 22.147], [8.401, 7.908, 17.24], [8.617, 9.111, 21.828], [5.784, 7.574, 19.768], [7.896, 2.265, 25.8], [5.083, 5.764, 25.733], [-0.165, 2.262, 25.743], [2.324, 4.012, 23.983], [9.072, 5.729, 21.613], [4.678, 7.793, 12.512], [4.418, 9.355, 16.456], [8.692, 7.383, 12.17], [10.169, 7.708, 18.141], [2.997, 2.565, 16.372], [1.854, 1.769, 18.319], [6.452, 7.928, 12.728], [6.6, 2.405, 16.99], [9.259, 4.159, 15.532], [2.332, 1.176, 12.404], [3.977, 9.055, 18.384], [2.615, 7.386, 12.2], [6.505, 4.085, 16.306], [2.791, 5.016, 12.683], [1.367, 4.343, 16.806], [8.721, -0.07, 19.154], [7.493, 2.161, 19.083], [8.774, 8.123, 14.48], [2.967, 6.097, 16.129], [2.92, 8.683, 15.613], [6.206, 0.379, 20.016], [10.153, 4.594, 13.962], [4.301, 0.633, 16.463], [0.815, 5.996, 13.99], [6.06, 9.131, 15.428], [1.486, 4.127, 20.102], [5.266, 7.403, 17.094], [6.172, 3.335, 14.491], [4.798, 4.456, 16.809], [9.937, 5.8, 18.582], [0.922, 9.162, 18.569], [0.574, 9.167, 14.9], [8.95, 5.062, 12.734], [7.38, 7.747, 15.68], [3.138, 4.301, 14.624]]}, "run_times": ["melt and quench of 2 cells with the learned potential PET-MAD, 64 runs (180 atoms): 2,250 to 5,180 s each on 4 vCPUs (AMD EPYC, Intel Xeon).", "r²SCAN relaxation, 128 runs (180 atoms): 137 to 967 s each on 16 vCPUs (AMD EPYC, Intel Xeon).", "HSE06 single point, 4 runs (180 atoms): 591 to 1,078 s each on 16 vCPUs (AMD EPYC, Intel Xeon)."]}